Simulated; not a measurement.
{"formula": "TlYCl6", "space_group": "R-3", "property": "effective masses", "method": {"name": "r²SCAN+rVV10 without spin–orbit coupling or phonons, as the bare bands' conductivity masses, averaged over each edge's carriers at 300 K", "program": "The DFT code and BoltzTraP2 26.3.1", "known_error": "We have no test on bands as narrow as its holes', whose masses depend strongly on the functional, and whose real carriers often hop as small polarons, while in our tests the electrons' masses of 12 semiconductors were 8% off HSE06's."}, "notes": ["A carrier's mass is the harmonic mean over directions.", "The distance to the next band is the least at one k-point, among the states within 0.1 eV of the edge.", "Coordinates of k are in the reciprocal axes of the conventional cell.", "The remaining notes are on the crystal's structure and ground state.", "The gap of a halide in r²SCAN+rVV10 is typically 25 to 35% too narrow, by our tests."], "caution": "Some of these results are doubtful; see the notes after them.", "structure": {"cell": {"a": 6.388, "c": 17.886}, "sites": [["Tl", "3a", 0, 0, 0], ["Y", "3b", 0, 0, 0.5], ["Cl", "18f", 0.004, 0.3257, 0.7495]], "relaxed_in": "r²SCAN+rVV10", "starting_structure": "a calculated one from the Alexandria database"}, "values": {"electron_mass_mₑ": 1.5, "electron_masses_by_direction_mₑ": {"in the ab plane": 1.6, "along c": 1.3}, "electron_density_of_states_mass_mₑ": 3.4, "effective_density_of_conduction_states_at_300_K_per_cm3": 1.6e+20, "conduction_bottom_at": "zone-boundary point k = (0, 0.5, 1)", "distance_to_the_next_conduction_band_eV": 2.91, "hole_mass_mₑ": 4.1, "hole_masses_by_direction_mₑ": {"in the ab plane": 5.7, "along c": 2.6}, "hole_density_of_states_mass_mₑ": 12, "effective_density_of_valence_states_at_300_K_per_cm3": 1e+21, "valence_top_at": "Γ", "distance_to_the_next_valence_band_eV": 0.0}, "ground_state": {"method": "r²SCAN+rVV10", "program": "dft", "energy_above_hull_meV_per_atom": 44, "magnetic_order": "none"}, "notes_on_the_results": {"notes": ["HSE06 puts the valence top near k = (0.11, 0.1, 0.05), so the holes' masses may differ from these."]}, "run_times": {"this_property": ["r²SCAN+rVV10 single point with band energies, 2 runs (8 atoms, 4×4×4 k-mesh): 5 s (bands at 1 k-point) and 9 s (bands at 56 k-points) on 4 vCPUs (Intel Xeon).", "r²SCAN+rVV10 single point with band energies, 4 runs (8 atoms, 4×4×4 k-mesh): from 6 s (bands at 264 k-points) to 11 s (bands at 320 k-points) on 16 vCPUs, summing to 33 s.", "BoltzTraP2, band interpolation and Boltzmann transport (8 atoms, 8 bands, 586 irreducible k-points): 8 s on 4 vCPUs (AMD EPYC).", "Together these used 10 vCPU-minutes."]}}